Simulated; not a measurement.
{"material": "amorphous Ti₇₄Nb₂₀Ta₆ oxide", "nominal_atomic_percent": {"Nb": 6.39, "O": 68.05, "Ta": 1.92, "Ti": 23.64}, "how_its_cells_were_made": "The learned potential PET-MAD-S 1.6 cooled 6 melts of about 98 atoms (starting temperature 2700 to 3400 K) at 59 to 74 K/ps, with its pressure corrected to DFT's, to 45% of their starting temperature, and then to 300 K in a few ps. VASP, in r²SCAN+rVV10 without spin, then relaxed each glass's atoms and volume at 0 K. Springs kept the hot anions from pairing. So fast a quench leaves more disorder than a real glass has, and the composition may really crystallise or unmix.", "cell": "Number 4 of 6. One cell's values scatter about the glass's.", "atoms_in_the_cell": {"Nb": 7, "O": 66, "Ta": 1, "Ti": 23}, "structure": {"method": "A learned potential's quench, last relaxed in r²SCAN+rVV10 by our DFT code.", "cubic_cell_side_angstrom": 10.392, "positions_angstrom": {"Nb": [[1.69, 0.57, 2.94], [9.11, 9.96, 2.78], [0.27, 10.14, 8.96], [4.97, 0.44, 3.22], [7.99, 9.69, 6.38], [9.91, 2.04, 5.19], [6.83, 4.9, 8.44]], "O": [[1.51, 8.82, 9.81], [6.95, 8.22, 0.31], [9.12, 8.16, 2.17], [0.62, 6.72, 3.45], [6.14, 4.53, 4.87], [6.81, 9.43, 8.23], [8.51, 6.64, 4.57], [9.43, 8.69, 9.73], [8.33, 2.79, 4.78], [3.39, 1.85, 3.37], [4.33, 9.54, 9.92], [10.15, 5.7, 7.96], [0.9, 4.04, 9.17], [2.03, 4.09, 2.27], [9.95, 3.68, 0.78], [0.46, 1.41, 9.71], [0.38, 7.9, 6.13], [6.89, 1.41, 9.46], [1.38, 10.14, 7.51], [4.56, 10.11, 7.12], [8.15, 6.09, 9.42], [4.72, 6.48, 5.89], [2.57, 5.19, 7.54], [4.57, 7.45, 1.35], [3.05, 9.68, 2.66], [0.73, 9.26, 3.83], [4.75, 4.33, 2.49], [9.01, 0.33, 8.09], [8.37, 3.68, 9.12], [1.94, 7.69, 1.48], [6.97, 3.32, 7.22], [10.12, 6.28, 0.78], [2.27, 2.75, 7.16], [5.78, 6.78, 3.64], [7.24, 1.06, 6.55], [2.77, 8.48, 5.1], [1.02, 3.09, 4.75], [8.67, 8.14, 7.27], [6.07, 4.55, 10.27], [4.66, 2.33, 5.83], [9.84, 0.18, 5.81], [3.35, 6.52, 9.67], [1.92, 0.77, 4.98], [5.96, 6.74, 8.47], [3.09, 3.42, 10.34], [6.46, 8.34, 5.86], [3.12, 4.22, 4.83], [0.46, 5.31, 5.68], [7.69, 5.76, 6.78], [8.06, 0.46, 1.54], [9.82, 2.75, 7.05], [2.98, 6.3, 3.59], [7.5, 6.05, 1.95], [6.01, 9.49, 2.42], [4.42, 1.88, 8.67], [9.94, 4.61, 3.19], [1.99, 1.67, 1.41], [8.14, 9.67, 4.37], [6.2, 1.68, 3.82], [7.44, 3.17, 1.71], [4.73, 9.95, 4.74], [3.5, 7.98, 7.52], [0.38, 9.95, 1.54], [4.9, 4.5, 8.03], [10.16, 1.19, 3.33], [5.08, 1.63, 1.34]], "Ta": [[5.28, 0.17, 8.73]], "Ti": [[9.28, 6.18, 2.77], [6.86, 1.68, 0.89], [3.48, 3.09, 1.78], [7.54, 7.89, 9.11], [1.33, 4.92, 3.82], [9.57, 6.55, 6.39], [1.0, 4.37, 7.22], [1.04, 2.91, 0.27], [8.24, 2.13, 8.02], [6.44, 2.77, 5.38], [3.23, 8.06, 0.12], [2.94, 2.4, 5.4], [1.19, 9.44, 5.77], [6.78, 6.55, 5.29], [4.45, 8.56, 6.02], [4.04, 6.36, 7.97], [4.43, 5.41, 4.29], [6.16, 7.74, 1.95], [3.51, 3.38, 8.5], [9.7, 5.0, 9.82], [0.17, 8.15, 0.74], [6.4, 4.62, 1.6], [2.1, 7.92, 3.34]]}}, "density": {"method": "The volume that VASP's r²SCAN+rVV10 gave after the learned potential's quench.", "known_error": "It was 4% from the measured density (root mean square) in 45 oxide glasses and dense films.", "g_per_cm3": 4.42}, "thermal_conductivity": {"method": "Calculated by the harmonic theory of Allen and Feldman, in r²SCAN+rVV10 without spin, by our plane-wave PAW DFT code. That relaxed the cell's atoms again at its volume, to 0.003 eV/Å, and found its force constants by perturbation theory, at 500 eV and Γ. They were interpolated to 4×4×4 wavevectors, with the long-ranged forces of the Born charges. A mode's diffusivity sums its couplings to the others by the heat flux, and we gave that sum's delta function a Gaussian's standard deviation of 1.2 meV, which is four spacings of the lower half of the modes. The modes have Bose–Einstein statistics, and the structure is frozen at every temperature. Anharmonicity, the long free paths of sound waves, any electrons' heat and a film's interfaces are left out.", "known_error": "It usually reads low, and it failed its check on films. For about 55 bulk oxide glasses at room temperature, it gave a median 0.8 of the measured value, and 0.65 to 1.1 for eight in ten. About a quarter of those were measured as diffusivities, which we multiplied by our own heat capacities. For 19 oxide and nitride films the median was 0.8 too, but that range was 0.5 to 1.6, and it predicted the changes between one laboratory's films no better than assuming none. In–Zn and In–Ga–Zn oxides read 0.45 to 0.75, and no oxide of Hf or Zr could be checked. Other temperatures are nearly unchecked, and the cold values can be much lower still, as Si₃N₄'s was at 100 K.", "at_300_k_w_per_m_k": 1.16, "along_x_y_and_z_at_300_k_w_per_m_k": [1.2, 1.17, 1.11], "by_temperature_w_per_m_k": {"100 K": 0.505, "150 K": 0.756, "200 K": 0.938, "250 K": 1.07, "300 K": 1.16, "400 K": 1.28, "500 K": 1.34, "600 K": 1.38}}, "dielectric_response": {"method": "Perturbation theory in r²SCAN+rVV10 by our DFT code, on a shifted 2×2×2 mesh, with the ions' part from the harmonic modes at Γ. One soft mode can dominate that part in a cell.", "known_error": "These weren't themselves checked against measurements. In 356 oxide cells both constants were a median 2% above those of a method in VASP, whose static constant erred by about 25% against measured oxides. That one was 1.6 to 1.8 times too high for five of nine films with much La or Zr, and only 0.4 to 0.6 of the four highest measured constants, those of Nb₂O₅, SrTa₂O₆, LaLuO₃ and a bismuth borate.", "electronic_dielectric_constant": 5.69, "static_dielectric_constant": 37.0, "mean_born_charges_e": {"Nb": 6.37, "O": -2.72, "Ta": 6.36, "Ti": 5.6}}, "run_times": ["r²SCAN+rVV10 relaxation, perturbation theory with a field and Allen–Feldman sums in our DFT code (97 atoms): 492 s on 16 vCPUs (AMD EPYC)."]}